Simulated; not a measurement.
{"formula": "Ba5Bi2OSe", "space_group": "P4/mmm", "property": "band gap", "method": {"name": "HSE06, without phonons or spin–orbit coupling, but for the values that name the coupling", "program": "dft", "known_error": "In our tests on 56 compounds of Tl, Pb or Bi, HSE06 without spin–orbit coupling missed the measured gap by 0.5 eV on average, and was usually too wide."}, "notes": ["The change that spin–orbit coupling makes to the gap is from HSE06 made self-consistent with it.", "The gap with the coupling is the one to compare with measurement.", "In our tests on 16 gaps under 4 eV, HSE06 with the coupling was 0.2 eV narrower than measured on average, and it can be 1 eV narrower in an ionic crystal.", "The remaining notes are on the crystal's structure and ground state.", "The ground state's two gaps alone don't show whether spin–orbit coupling has inverted the bands."], "caution": "Some of these results are doubtful; see the notes after them.", "structure": {"cell": {"a": 5.183, "c": 12.556}, "sites": [["Ba", "1a", 0, 0, 0], ["Ba", "2e", 0, 0.5, 0.5], ["Ba", "2h", 0.5, 0.5, 0.2504], ["Bi", "2g", 0, 0, 0.2909], ["O", "1d", 0.5, 0.5, 0.5], ["Se", "1c", 0.5, 0.5, 0]], "relaxed_in": "r²SCAN+rVV10", "starting_structure": "a calculated one from the Alexandria database"}, "values": {"band_gap_eV": 1.01, "gap_type": "direct", "valence_top_at": "Γ", "conduction_bottom_at": "Γ", "least_direct_gap_eV": 1.01, "band_gap_with_spin_orbit_eV": 0.44, "least_direct_gap_with_spin_orbit_eV": 0.44}, "ground_state": {"method": "r²SCAN+rVV10", "program": "dft", "energy_above_hull_meV_per_atom": 53, "band_gap_eV": 0.77, "band_gap_with_spin_orbit_eV": 0.25, "magnetic_order": "none"}, "notes_on_the_results": {"notes": ["In so narrow a gap the coupling may have inverted the bands, which this calculation doesn't check."]}, "run_times": {"this_property": ["HSE06 single point with band energies, 3 runs (9 atoms): from 8 s (16 k-points, bands at 3 k-points) to 29 s (32 k-points, bands at 1 k-point) on 16 vCPUs, summing to 47 s.", "HSE06+SOC single point (9 atoms, 32 k-points): 59 s on 16 vCPUs (AMD EPYC).", "HSE06+SOC single point with band energies, 3 runs (9 atoms, 32 k-points): from 97 s (bands at 4 k-points) to 1.7 min (bands at 3 k-points) on 32 vCPUs (Intel Xeon), summing to 5.0 min.", "Together these used 3.1 vCPU-hours."]}}